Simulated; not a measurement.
{"formula": "Y3CoGe2", "space_group": "Pnma", "property": "electric field gradients and quadrupole couplings", "method": {"name": "r²SCAN", "program": "dft", "known_error": "In our tests on 74 crystals, none a known magnet or with a U, 83 quadrupole couplings lay typically 10% from the measured ones, but small ones can be far off, and in four salts with nearly degenerate d orbitals Fe's Mössbauer splittings were mostly 1.6 to 3 times too large."}, "notes": ["The gradients are for atoms at rest. Vzz is the tensor's principal value of largest size. A coupling is the size of eQVzz/h, for the isotope's tabulated quadrupole moment Q (Stone, IAEA, INDC(NDS)-0833, 2021). A site's number counts its element's sites in the structure's order.", "The gradients are those of the magnetic state, whose order, uneven filling of the orbitals or slight distortion can give a site a gradient or an asymmetry that the structure's symmetry forbids. Where it makes a site's atoms differ, the largest is given. An NQR line leaves out the hyperfine field of that order, which would split it.", "The remaining notes are on the crystal's structure and ground state.", "r²SCAN puts the magnetic metals Cr, Fe and Co too low in energy beside many of their compounds, so one that has been made can seem unstable, most of all where that element is among its competing phases.", "r²SCAN can give a metal moments that are too large, or that the real one lacks, and can choose the wrong order."], "caution": "Some of these results are doubtful; see the notes after them.", "structure": {"cell": {"a": 11.501, "b": 4.174, "c": 11.145}, "sites": [["Y", "4c", 0.0541, 0.25, 0.1302], ["Y", "4c", 0.223, 0.25, 0.8006], ["Y", "4c", 0.3792, 0.25, 0.059], ["Co", "4c", 0.1304, 0.25, 0.3736], ["Ge", "4c", 0.3078, 0.25, 0.4972], ["Ge", "4c", 0.4825, 0.25, 0.8167]], "relaxed_in": "r²SCAN", "starting_structure": "a calculated one from the Alexandria database"}, "values": {"sites": {"Y1": {"Vzz_1e21_V_per_m2": -2.91, "asymmetry": 0.66}, "Y2": {"Vzz_1e21_V_per_m2": -5.31, "asymmetry": 0.6}, "Y3": {"Vzz_1e21_V_per_m2": 5.64, "asymmetry": 0.31}, "Co": {"Vzz_1e21_V_per_m2": 9.13, "asymmetry": 0.04, "Vzz_axis": "at 80° to its shortest bond (to Ge)", "isotope": "59Co", "quadrupole_coupling_size_MHz": 92.7, "highest_NQR_line_MHz": 19.9}, "Ge1": {"Vzz_1e21_V_per_m2": 3.85, "asymmetry": 0.13, "isotope": "73Ge", "quadrupole_coupling_size_MHz": 18.2, "highest_NQR_line_MHz": 3.04}, "Ge2": {"Vzz_1e21_V_per_m2": 1.23, "asymmetry": 0.93, "isotope": "73Ge", "quadrupole_coupling_size_MHz": 5.85, "highest_NQR_line_MHz": 0.904}}}, "ground_state": {"method": "r²SCAN", "program": "dft", "energy_above_hull_meV_per_atom": 49, "magnetic_order": "ferrimagnetic"}, "notes_on_the_results": {"notes": ["Among the atoms of Co, Vzz lies along 2 different directions.", "By Löwdin's projections, Co's d orbitals hold 7.88 electrons, and dxy + dx²−y² − (dxz + dyz)/2 − dz² is 0.00, with z along the axis of Vzz. These counts move charge from anions to cations, so they compare only between sites with like neighbours, and to about 0.03 electron. A positive imbalance makes Vzz more positive, but uneven p orbitals, which aren't counted, often outweigh it.", "At Y1, Y2, Y3, Ge1 and Ge2, a coarser mesh of k-points may change the gradient by up to a quarter, or by 0.04 × 10²¹ V/m² where it is small.", "Where the asymmetry is near 1, Vzz's sign and axis say little."]}, "run_times": {"this_property": ["r²SCAN single point with electric field gradients, 2 runs (24 atoms, spin-polarised): 1.7 min (162 k-points) and 3.1 min (352 k-points) on 16 vCPUs (AMD EPYC).", "r²SCAN single point (24 atoms, 192 k-points, spin-polarised): 2.8 min on 16 vCPUs (AMD EPYC).", "Together these used 2.0 vCPU-hours."]}}